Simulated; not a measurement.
{"formula": "Al2O3", "space_group": "C2/m", "property": "Seebeck coefficient against doping and temperature", "of": {"carriers": "holes"}, "method": {"name": "Boltzmann equation at a constant relaxation time, on r²SCAN's bands with spin–orbit coupling", "program": "The DFT code and BoltzTraP2 26.3.1", "known_error": "In our only tests with gaps over 1 eV in r²SCAN, on three oxides and TiCoSb, whose gaps reach 2.2 eV, it fell short of all 14 measured coefficients, typically by a third. Our checks add no k-points between the lines that a note describes, so a value can occasionally be off by several times what they show, above all where many bands cross near an edge, as in a supercell."}, "notes": ["Each mass is that of one parabolic band with as many holes and the same conductivity or Seebeck coefficient.", "While one sign of carrier conducts, the coefficient depends on how the relaxation time changes with energy, and not on its length. The second set of values has scattering in proportion to the density of states, which in doped crystals missed measurements by more, nearly always falling short, and sometimes had the wrong sign.", "The highest power factor is sought among the dopings of 10¹⁷ to 10²¹ per cm³ that give the coefficient the carriers' own sign, and leave the Fermi level within 0.5 eV of the gap.", "Doping only moves the Fermi level in the static crystal's bands, which is crude at 10²¹ per cm³. Phonon drag and polarons are left out, and whether the crystal can be so doped or so heated isn't calculated.", "The remaining notes are on the crystal's structure and ground state.", "A crystal with this formula and space group has been made, but this one began from another, predicted structure, and needn't have the same arrangement of atoms.", "The gap in r²SCAN is typically 20 to 30% too narrow, by our tests."], "caution": "Some of these results are doubtful; see the notes after them.", "structure": {"cell": {"a": 9.663, "b": 5.623, "c": 13.546, "beta": 90.57}, "sites": [["Al", "4e", 0.25, 0.25, 0], ["Al", "4i", 0.0027, 0, 0.1224], ["Al", "4i", 0.1664, 0, 0.6609], ["Al", "4i", 0.3246, 0, 0.2072], ["Al", "4i", 0.3329, 0, 0.4528], ["Al", "4i", 0.348, 0, 0.8396], ["Al", "8j", 0.0791, 0.2445, 0.34], ["O", "4i", 0.0037, 0, 0.7418], ["O", "4i", 0.1638, 0, 0.4063], ["O", "4i", 0.177, 0, 0.9165], ["O", "4i", 0.3211, 0, 0.0791], ["O", "4i", 0.3361, 0, 0.5874], ["O", "4i", 0.4945, 0, 0.7475], ["O", "8j", 0.0846, 0.2477, 0.5938], ["O", "8j", 0.0953, 0.2509, 0.0862], ["O", "8j", 0.2394, 0.2711, 0.2544]], "relaxed_in": "r²SCAN", "starting_structure": "a calculated one from the Alexandria database"}, "values": {"net_doping_per_cm3": [1e+18, 1e+19, 1e+20, 1e+21], "seebeck_coefficient_microvolt_per_K": {"300 K": [736, 537, 339, 142], "600 K": [777, 579, 380, 176], "900 K": [792, 594, 394, 190]}, "seebeck_coefficient_with_scattering_by_density_of_states_microvolt_per_K": {"300 K": [732, 534, 339, 158], "600 K": [789, 591, 392, 189], "900 K": [802, 604, 405, 200]}, "seebeck_coefficient_by_axis_microvolt_per_K": {"best conducting": {"300 K": [731, 532, 335, 141], "600 K": [775, 576, 378, 174], "900 K": [788, 590, 391, 186]}, "second": {"300 K": [752, 554, 354, 147], "600 K": [784, 585, 386, 181], "900 K": [802, 603, 404, 201]}, "third": {"300 K": [699, 501, 301, 96], "600 K": [756, 558, 360, 167], "900 K": [830, 632, 435, 251]}}, "conductivity_over_relaxation_time_1e18_per_ohm_m_s": {"300 K": [0.007, 0.07, 0.7, 7.1], "600 K": [0.0069, 0.069, 0.69, 6.9], "900 K": [0.0064, 0.064, 0.64, 6.2]}, "conductivity_over_relaxation_time_by_axis_1e18_per_ohm_m_s": {"best conducting": {"300 K": [0.016, 0.16, 1.6, 16], "600 K": [0.016, 0.16, 1.6, 15], "900 K": [0.014, 0.14, 1.4, 14]}, "second": {"300 K": [0.0049, 0.049, 0.49, 5.4], "600 K": [0.0052, 0.052, 0.52, 5.3], "900 K": [0.005, 0.05, 0.5, 5.0]}, "third": {"300 K": [8.6e-06, 8.6e-05, 0.00085, 0.0069], "600 K": [6.4e-06, 6.4e-05, 0.00064, 0.0056], "900 K": [6.1e-06, 6.1e-05, 0.00061, 0.0059]}}, "fermi_level_below_the_valence_band_top_eV": {"300 K": [-0.16, -0.1, -0.04, 0.04], "600 K": [-0.36, -0.24, -0.12, 0.01], "900 K": [-0.58, -0.4, -0.22, -0.02]}, "conductivity_mass_in_electron_masses": {"300 K": [4.0, 4.0, 4.0, 4.0], "600 K": [4.1, 4.1, 4.1, 4.1], "900 K": [4.4, 4.4, 4.4, 4.5]}, "seebeck_mass_in_electron_masses": {"300 K": [6.5, 6.5, 6.5, 5.7], "600 K": [4.5, 4.5, 4.4, 3.9], "900 K": [3.4, 3.4, 3.3, 2.9]}, "highest_power_factor_over_relaxation_time_1e10_W_per_m_K2_s": {"300 K": 15, "600 K": 21, "900 K": 22}, "doping_at_that_power_factor_per_cm3": {"300 K": 7e+20, "600 K": 9e+20, "900 K": 1e+21}, "seebeck_coefficient_at_that_power_factor_microvolt_per_K": {"300 K": 169, "600 K": 186, "900 K": 194}, "gap_of_these_bands_eV": 4.89}, "ground_state": {"method": "r²SCAN", "program": "dft", "energy_above_hull_meV_per_atom": 53, "magnetic_order": "none"}, "notes_on_the_results": {"notes": ["The bands have a gap of 4.89 eV, against a gap of 4.89 eV without spin–orbit coupling.", "The sums count the calculated bands' states within 1.2 eV of the band edges, with BoltzTraP2's limit on the Fermi function's argument (fd._FD_XMAX) set to 60. For the second set, our script finds the mean squared velocity at each energy in bins of 0.005 meV, on up to eight randomly shifted k-meshes.", "BoltzTraP2 interpolated the bands from 876 k-points that symmetry leaves distinct, and misses further points near the edges by about 1 meV. The crystal's lattice planes lie up to 13.5 Å apart, so each k-point near a band edge was put on a line of 16 across the zone, at right angles to those planes. As a check, the sums were repeated with lines of half as many, and with a Fourier series that is smoother from one line to the next, each time with other random shifts. That changes the given tables of Seebeck coefficients and conductivities by 3% or less, with a coefficient's size taken as at least 86 μV/K and at most 500.", "The values without an axis are for grains of all orientations side by side. In so low a symmetry the axes are the conductivity's principal ones, which are found anew at each doping and temperature. It can conduct under 5% as well along the third as it does at best, so the coefficient there is of little use.", "The remaining notes are on the crystal's structure and ground state.", "The crystal lies 53 meV per atom above another structure of this formula, a measured one (COD 2300448) in space group R-3c."]}, "run_times": {"this_property": ["r²SCAN+SOC single point with band energies, 3 runs (40 atoms, 32 k-points): from 45 s (bands at 39 k-points) to 1.7 min (bands at 147 k-points) on 16 vCPUs (Intel Xeon), summing to 3.3 min.", "r²SCAN+SOC single point with band energies, 4 runs (40 atoms, 32 k-points): from 3.7 min to 12 min (both of those: bands at 170 k-points) on 16 vCPUs (Intel Xeon), summing to 26 min.", "BoltzTraP2, band interpolation and Boltzmann transport, 3 runs (40 atoms, 9 bands): from 10 s (444 irreducible k-points) to 21 s (876 irreducible k-points) on 4 vCPUs (AMD EPYC), summing to 52 s.", "Together these used 7.8 vCPU-hours."]}}